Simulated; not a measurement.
{"formula": "Y3Al3Sn2", "space_group": "Cmcm", "property": "Mössbauer parameters", "of": {"nucleus": "119Sn"}, "method": {"name": "r²SCAN", "program": "dft", "known_error": "In our tests its isomer shifts missed 27 measured ones by 0.12 mm/s on average, and its splittings were typically a quarter off, and too large for tin(II)."}, "notes": ["The parameters are for atoms at rest. Velocities are for the γ ray of 23.87 keV. The splitting has the sign of eQVzz, for the excited level's tabulated quadrupole moment Q of −132 mb (Stone, IAEA, INDC(NDS)-0833, 2021).", "The isomer shift is against CaSnO₃ or SnO₂, from the density at the nucleus by a straight line that is fitted to the measured shifts of 27 sites. How well it ranks similar crystals hasn't been tested.", "Spin–orbit coupling is left out, which can move the gradients at and beside Sn. In our tests it moved some heavy elements' by next to nothing, and Bi's in Bi₂Se₃ by over half."], "caution": "The crystal's structure or ground state is in some doubt; see the notes after the results.", "structure": {"cell": {"a": 4.43, "b": 11.195, "c": 15.265}, "sites": [["Y", "4c", 0, 0.1567, 0.25], ["Y", "8f", 0, 0.436, 0.1132], ["Al", "4c", 0, 0.8857, 0.25], ["Al", "8f", 0, 0.106, 0.0386], ["Sn", "8f", 0, 0.2754, 0.6086]], "relaxed_in": "r²SCAN", "starting_structure": "a guess, made by putting other elements into a known structure and scaling its cell"}, "values": {"sites": {"Sn": {"isomer_shift_mm_per_s": 1.76, "quadrupole_splitting_mm_per_s": -0.66, "Vzz_1e21_V_per_m2": 7.83, "asymmetry": 0.26, "Vzz_axis": "towards a neighbouring Al"}}}, "ground_state": {"method": "r²SCAN", "program": "dft", "energy_above_hull_meV_per_atom": 104, "magnetic_order": "none"}, "notes_on_the_results": {"notes": ["By Löwdin's projections, Sn's valence shell holds 1.23 s and 2.94 p electrons, of which the p orbital along the axis of Vzz holds 0.91 electrons, and the two across it 1.02 each on average. These counts move charge from anions to cations, so they compare only between sites with like neighbours, and to about 0.03 electron. In our tests an imbalance of under 0.2 electron followed the gradient poorly. In a few test crystals an s electron was worth about +3.6 mm/s of shift, and a p electron −0.4.", "The remaining notes are on the crystal's structure and ground state.", "The crystal's relaxation moved far from the starting structure."]}, "run_times": {"this_property": ["r²SCAN single point with electric field gradients, 2 runs (16 atoms): 11 s (288 k-points) and 18 s (480 k-points) on 16 vCPUs (AMD EPYC).", "r²SCAN single point (16 atoms, 288 k-points): 15 s on 16 vCPUs (AMD EPYC).", "Together these used 12 vCPU-minutes."]}}